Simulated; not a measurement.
{"formula": "MgPt5Bi", "space_group": "P4/mmm", "property": "relaxed structure and formation energy", "method": {"name": "r²SCAN", "program": "dft", "known_error": "On alloys and other crystals with few anions or none in our tests, it missed measured formation enthalpies by 0.05 eV per atom and volumes by 1.5% on average. Its competing phases and elements may have used any of our builds. Put on one zero, their energies agreed within 0.13 meV per atom in nine of ten, but about one magnetic run in fifty ended in another state."}, "notes": ["A learned potential took the relaxation's first steps, and DFT finished it. No distortion of lower symmetry was looked for, except any that an order of spins or orbitals brings, so the crystal may be unstable against one.", "The values with spin–orbit coupling rest on a further run, with no atom moved. All the others leave it out. In our tests on four compounds of Pb, formation energies lay 0.12 eV per atom below measured enthalpies on average without the coupling, and 0.03 below with it.", "The hull is built from a list of measured and predicted phases of these elements, in the same method. Most of those were relaxed by a learned potential and then loosely by DFT, which in a few left the potential's cell as it was.", "In our tests the cohesive energies of 22 transition metals missed by 0.4 eV per atom on average, and a compound carries its elements' errors in proportion.", "Without spin–orbit coupling, which lowers free atoms of Tl, Pb, Bi and Po, the cohesive energy is too high.", "The states at the Fermi level are averaged over about 0.1 eV.", "A label such as Pt1 counts that element's sites, in the structure's order.", "The formation energy is relative to hcp Mg, fcc Pt and rhombohedral Bi.", "Our list of phases has no other structure of this formula, so none was compared."], "values": {"formation_energy_eV_per_atom": -0.403, "energy_above_hull_meV_per_atom": 44, "cohesive_energy_eV_per_atom": 5.03, "band_gap_eV": 0.0, "states_at_fermi_level_per_eV_per_atom": 0.43, "unenhanced_sommerfeld_coefficient_mJ_per_K2_per_mol_of_atoms": 1.02, "density_g_per_cm3": 16.3, "volume_Å3_per_atom": 17.59, "magnetic_order": "none", "formation_energy_with_spin_orbit_eV_per_atom": -0.338, "band_gap_with_spin_orbit_eV": 0.0, "states_at_fermi_level_with_spin_orbit_per_eV_per_atom": 0.48, "dimensions_of_bonding": 3, "is_polar": false, "nearest_neighbours_Å": {"Mg–Pt": 2.78, "Pt–Pt": 2.78, "Pt–Bi": 2.81}, "neighbours": {"Mg": "12 Pt (8 at 2.78 and 4 at 2.79 Å) [cuboctahedron]", "Pt1": "8 Pt at 2.78 Å and 4 Mg at 2.79 Å [cuboctahedron]", "Pt2": "2 Mg at 2.78 Å, 6 Pt (2 at 2.78 and 4 at 2.79 Å) and 2 Bi at 2.81 Å", "Bi": "8 Pt at 2.81 Å"}, "shortest_distances_of_other_pairs_Å": {"Mg–Mg": 3.95, "Bi–Bi": 3.95}, "lowest_mixture_of_other_formulas": [{"formula": "MgPt3", "space_group": "Pm-3m", "share_of_atoms": 0.429, "formation_energy_eV_per_atom": -0.625, "structure_is_from": "the Materials Project"}, {"formula": "PtBi", "space_group": "P6_3/mmc", "share_of_atoms": 0.286, "formation_energy_eV_per_atom": -0.277, "structure_is_from": "the Materials Project"}, {"formula": "MgPt7", "space_group": "Fm-3m", "share_of_atoms": 0.286, "formation_energy_eV_per_atom": -0.348, "structure_is_from": "the Materials Project"}], "energy_above_that_mixture_meV_per_atom": 44}, "structure": {"cell": {"a": 3.946, "c": 7.908}, "sites": [["Mg", "1a", 0, 0, 0], ["Pt", "1c", 0.5, 0.5, 0], ["Pt", "4i", 0, 0.5, 0.2468], ["Bi", "1d", 0.5, 0.5, 0.5]], "relaxed_in": "r²SCAN", "before_relaxation": {"source": "a calculated one from the Alexandria database", "space_group": "P4/mmm", "cell": {"a": 3.979, "c": 7.989}, "sites": [["Mg", "1a", 0, 0, 0], ["Pt", "1c", 0.5, 0.5, 0], ["Pt", "4i", 0, 0.5, 0.2457], ["Bi", "1d", 0.5, 0.5, 0.5]]}}, "notes_on_the_results": {"notes": ["The relaxed crystal is itself among the listed phases, one built by analogy with a form of MgPt₅As.", "No lower state came from starting with parallel spins."]}, "run_times": {"relaxation_and_ground_state": ["The learned potential PET-MAD, first guess at the structure, which DFT may not use (7 atoms): 16 s on 4 vCPUs (AMD EPYC).", "r²SCAN single point, 5 runs (7 atoms): from 8 s (294 k-points, light settings) to 17 s (810 k-points) on 4 vCPUs (AMD EPYC), summing to 57 s.", "r²SCAN relaxation (7 atoms, 294 k-points, 5 steps): 14 s on 4 vCPUs (AMD EPYC).", "r²SCAN relaxation (7 atoms, 810 k-points, 4 steps): 10 s on 16 vCPUs (AMD EPYC).", "r²SCAN single point with band energies (7 atoms, 384 k-points, bands at 186 k-points): 17 s on 4 vCPUs (AMD EPYC).", "r²SCAN single point with density of states (7 atoms, 144 k-points, 1,152-point k-mesh for the density of states): 14 s on 4 vCPUs (AMD EPYC).", "r²SCAN+SOC single point with density of states (7 atoms, 144 k-points, 1,152-point k-mesh for the density of states): 16 s on 16 vCPUs (AMD EPYC).", "Together these used 15 vCPU-minutes."]}}